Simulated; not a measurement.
{"formula": "GaAl3N4", "space_group": "Pm", "property": "elastic stiffness", "method": {"name": "r²SCAN, from the stresses under strains of about 1% with the atoms relaxed, at 0 K", "program": "dft", "known_error": "In our tests of r²SCAN on semiconductors and insulators without moments, the bulk modulus was typically 6% from the measured one (167 crystals), and the shear modulus 4%, mostly too high (57)."}, "notes": ["The constants are the independent ones, in Voigt's notation, with x along a and y in the plane of a and b.", "The first three moduli are a polycrystal's, as Hill's means of Reuss's and Voigt's bounds, and they give the sound speeds and the Debye temperature. The hydrostatic bulk modulus is a single crystal's, in the limit of zero pressure. The minimum conductivity is Cahill's estimate of what vibrations alone would carry in the same solid fully disordered, at high temperature, and isn't the crystal's.", "An elastically stable crystal can still have unstable vibrations.", "The remaining notes are on the crystal's structure and ground state.", "The gap in r²SCAN is typically 20 to 30% too narrow, by our tests."], "structure": {"cell": {"a": 5.038, "b": 3.125, "c": 5.41, "beta": 90.04}, "sites": [["Ga", "1a", 0, 0, 0], ["Al", "1a", 0.4985, 0, 0.3346], ["Al", "1b", 0.4988, 0.5, 0.8313], ["Al", "1b", 0.9993, 0.5, 0.4989], ["N", "1a", 0.3889, 0, 0.9999], ["N", "1a", 0.8762, 0, 0.3403], ["N", "1b", 0.3769, 0.5, 0.4991], ["N", "1b", 0.8742, 0.5, 0.8255]], "relaxed_in": "r²SCAN", "starting_structure": "a calculated one from the Materials Project"}, "values": {"bulk_modulus_GPa": 208, "shear_modulus_GPa": 127, "young_modulus_GPa": 317, "poisson_ratio": 0.25, "elastically_stable": true, "elastic_constants_GPa": {"C11": 397, "C12": 101, "C13": 102, "C22": 397, "C23": 137, "C33": 395, "C44": 129, "C55": 114, "C66": 114, "C15": 0.0, "C25": -1.2, "C35": 0.7, "C46": -1.4}, "density_g_per_cm3": 4.03, "hydrostatic_bulk_modulus_GPa": 207, "bulk_modulus_bounds_GPa": [207, 208], "shear_modulus_bounds_GPa": [127, 128], "universal_anisotropy_index": 0.06, "bulk_over_shear_modulus": 1.63, "young_moduli_along_x_y_z_GPa": [359, 338, 336], "linear_compressibilities_along_x_y_z_per_TPa": [1.73, 1.54, 1.55], "longitudinal_sound_speed_km_per_s": 9.68, "transverse_sound_speed_km_per_s": 5.62, "mean_sound_speed_km_per_s": 6.24, "debye_temperature_K": 844, "minimum_lattice_thermal_conductivity_W_per_m_K": 2.4}, "ground_state": {"method": "r²SCAN", "program": "dft", "energy_above_hull_meV_per_atom": 4, "magnetic_order": "none"}, "run_times": {"this_property": ["r²SCAN relaxation in a fixed cell for the elastic constants, 6 runs (8 atoms, 216 k-points): from 9 s to 13 s (both of those: 4 steps) on 16 vCPUs (AMD EPYC), summing to 63 s.", "r²SCAN relaxation in a fixed cell for the elastic constants, 2 runs (8 atoms, 216 k-points, 5 steps): 27 to 28 s each on 4 vCPUs (AMD EPYC).", "Together these used 20 vCPU-minutes."]}}